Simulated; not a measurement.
{"formula": "Bi2O(SO4)2", "space_group": "P-1", "property": "spin–orbit splittings at the band edges", "method": {"name": "r²SCAN with spin–orbit coupling", "program": "dft", "known_error": "In our tests on 11 semiconductors with no atom heavier than tellurium, r²SCAN's split-off energies were typically 5% under the measured ones (in Carrier and Wei, arXiv:cond-mat/0403409), while its gaps are usually too narrow, and its spin splittings have had only one test against measurement (Sakano et al., arXiv:1205.3005)."}, "notes": ["The bands, and so the gap, were made self-consistent with spin–orbit coupling, with no atom moved.", "The crystal has an inversion, which with time reversal keeps every level twofold, so no band's spins are split.", "Coordinates of k are in the reciprocal axes of the conventional cell.", "The remaining notes are on the crystal's structure and ground state.", "With spin–orbit coupling a gap in r²SCAN is usually too narrow, so it needn't be nearer the real one than the gap without."], "caution": "The crystal's structure or ground state is in some doubt; see the notes after the results.", "structure": {"cell": {"a": 6.752, "b": 11.268, "c": 14.283, "alpha": 79.68, "beta": 88.19, "gamma": 89.53}, "sites": [["Bi", "2i", 0.1561, 0.0062, 0.3629], ["Bi", "2i", 0.1679, 0.4571, 0.8447], ["Bi", "2i", 0.2242, 0.1359, 0.8696], ["Bi", "2i", 0.2493, 0.3676, 0.6217], ["Bi", "2i", 0.321, 0.2688, 0.0888], ["Bi", "2i", 0.3195, 0.7034, 0.6257], ["S", "2i", 0.1844, 0.8133, 0.8141], ["S", "2i", 0.2005, 0.314, 0.3298], ["S", "2i", 0.2562, 0.6675, 0.401], ["S", "2i", 0.263, 0.9462, 0.1152], ["S", "2i", 0.3176, 0.5728, 0.0793], ["S", "2i", 0.3354, 0.0822, 0.5839], ["O", "2i", 0.0215, 0.7765, 0.8841], ["O", "2i", 0.0411, 0.2915, 0.404], ["O", "2i", 0.0951, 0.5971, 0.3708], ["O", "2i", 0.1068, 0.8897, 0.0689], ["O", "2i", 0.1071, 0.8706, 0.7199], ["O", "2i", 0.1293, 0.3758, 0.2386], ["O", "2i", 0.1633, 0.6255, 0.1334], ["O", "2i", 0.1832, 0.7876, 0.4147], ["O", "2i", 0.1959, 0.0097, 0.5352], ["O", "2i", 0.1947, 0.3043, 0.7694], ["O", "2i", 0.1811, 0.9776, 0.206], ["O", "2i", 0.2153, 0.1269, 0.6594], ["O", "2i", 0.2266, 0.4677, 0.042], ["O", "2i", 0.2326, 0.2783, 0.9486], ["O", "2i", 0.2533, 0.5237, 0.6871], ["O", "2i", 0.2906, 0.1943, 0.3148], ["O", "2i", 0.2959, 0.703, 0.7941], ["O", "2i", 0.3245, 0.06, 0.0509], ["O", "2i", 0.3233, 0.8918, 0.8497], ["O", "2i", 0.327, 0.6018, 0.4952], ["O", "2i", 0.3646, 0.3808, 0.3634], ["O", "2i", 0.3842, 0.6607, 0.9955], ["O", "2i", 0.4159, 0.1832, 0.5157], ["O", "2i", 0.4225, 0.6781, 0.3308], ["O", "2i", 0.4301, 0.8624, 0.135], ["O", "2i", 0.4826, 0.5243, 0.1399], ["O", "2i", 0.4943, 1.0007, 0.6275]], "relaxed_in": "r²SCAN", "starting_structure": "a measured one from the Crystallography Open Database"}, "values": {"r²SCAN_gap_without_the_coupling_eV": 4.37, "r²SCAN_gap_with_the_coupling_eV": 3.5, "valence_top_at": "Γ", "conduction_bottom_at": "zone-boundary point k = (0.5, 0, 0.5)", "valence_spin_splitting_meV": 0, "valence_spin_splitting_coefficient_α_eV_Å": 0, "conduction_spin_splitting_meV": 0, "conduction_spin_splitting_coefficient_α_eV_Å": 0}, "ground_state": {"method": "r²SCAN", "program": "dft", "energy_above_hull_meV_per_atom": 0, "magnetic_order": "none"}, "notes_on_the_results": {"notes": ["Without the coupling, neither edge is a threefold level that lies clear of the other bands, so no split-off energy is given.", "The remaining notes are on the crystal's structure and ground state.", "The ground state's band edges weren't searched for again with spin–orbit coupling, so its gap with that may be too wide.", "Without spin–orbit coupling, a wide gap in r²SCAN of an oxide of Bi is typically within about 10% of the measured edge of absorption."]}, "run_times": {"this_property": ["r²SCAN+SOC single point with band energies (78 atoms, 12 k-points, with a search for the band edges over many further k-points): 1.8 min on 16 vCPUs (AMD EPYC)."]}}